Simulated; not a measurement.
{"formula": "Sc3Ni2In3", "space_group": "P-62m", "property": "optical response and colour of a metal", "method": {"name": "r²SCAN", "program": "dft", "known_error": "In our tests on 21 metals, its reflectance near 633 nm missed the measured one by 4 percentage points in the median, but by 19 to 28 in copper, TiN and AuAl₂, and in an earlier test by 38 in VN."}, "notes": ["The spectrum is that of independent particles, without local fields or spin–orbit coupling. The free electrons' damping isn't calculated, but taken as 0.1 eV. The transitions between bands are smeared by 0.1 eV, and their lifetimes, which would smooth peaks and dips, are left out.", "A reflectance is a flat surface's at normal incidence, and the colour is that of its mirror reflection in daylight. They and ε are means over polarisations. The film is free-standing and has that mean ε, and the sunlight is AM1.5G. The sphere is far smaller than the wavelength, and a value for a range is a mean over photon energy.", "The lowest plasmon is taken as the first energy at which ε₁ rises through zero with an ε₂ under 2, or under 5 if that zero is sharp. The strongest peak of energy loss can lie far higher. Over 8 eV ε₁ often grazes zero, so the plasmon can be many eV wide, and another zero could have counted. Its energy hasn't been tested against measurement."], "values": {"unscreened_plasma_energy_of_free_electrons_eV": 3.98, "least_unscreened_plasma_energy_over_polarisations_eV": 2.9, "polarisation_of_plasmon_and_onset": "along c", "lowest_plasmon_eV": 13.13, "interband_onset_eV": null, "reflectance_percent": {"450 nm": 50, "550 nm": 54, "633 nm": 51, "650 nm": 53}, "permittivity_at_633_nm": {"ε1": -0.87, "ε2": 16}, "interband_ε2": {"0.5 eV": 52, "0.75 eV": 44, "1 eV": 48, "1.25 eV": 28, "1.5 eV": 23, "2 eV": 17, "3 eV": 12, "5 eV": 7.4}, "plasmonic_quality_−ε1/ε2_at_633_nm": 0.05, "colour_CIELAB": {"L*": 77, "a*": -3, "b*": 2, "C*": 3}, "sunlight_absorbed_by_an_opaque_piece_percent": 40, "daylight_through_a_10_nm_film_percent": 25, "width_of_hyperbolic_range_eV": 0.0, "absorption_of_a_small_sphere_in_water_um2_per_um3": {"400 to 700 nm": 17, "700 to 1350 nm": 5.1}, "mean_interband_ε2_from_800_to_2500_nm": 37}, "structure": {"cell": {"a": 7.23, "c": 3.349}, "sites": [["Sc", "3f", 0.4204, 0, 0], ["Ni", "2d", "1/3", "2/3", 0.5], ["In", "3g", 0.7585, 0, 0.5]], "relaxed_in": "r²SCAN", "starting_structure": "a calculated one from the Alexandria database"}, "ground_state": {"method": "r²SCAN", "program": "dft", "energy_above_hull_meV_per_atom": 20, "magnetic_order": "none"}, "notes_on_the_results": {"notes": ["The free electrons' plasma energy is 3.98 eV (2.9 across c and 5.5 along c). The plasmon is given for light polarised along c, where the crystal conducts best. That polarisation's ε₁ first rises through zero at 2.02 eV, but with an ε₂ of 9.0 that is too damped to count as a plasmon. The lowest zero that is sharp, or has little loss, is the plasmon at 13.13 eV.", "For light polarised along c, the ε₂ of the transitions between bands is already over 1 at 0.3 eV, the lowest energy that is looked at, so no onset is given. A clear window, in which it stays under 1 just above the plasmon, is looked for only where the plasmon lies under 5 eV.", "At 633 nm, by axis, ε is −0.56 + 20i across c and −1.5 + 8.7i along c. Depending on the polarisation, it reflects 54% across c and 44% along c, a contrast of 11 points by the unrounded values.", "The absorption of a small sphere of it in water has no strong, clear peak between 0.5 and 5 eV, but rises to 71 μm² per μm³ by 5 eV. The sphere's plasmon needs ε₁ near −3.5 and a small ε₂.", "From 2.06 eV to 3.42 eV, ε₁ is negative for one polarisation and positive for another, and that is the widest of several such stretches. But to count as hyperbolic it has to be larger in size than ε₂ in both, and no such range is 0.05 eV wide. Within that stretch it comes nearest at 2.60 eV, where ε is −3.1 + 14i across c and 2.5 + 12i along c."]}, "run_times": {"this_property": ["r²SCAN single point with independent-particle optics (8 atoms, 468 k-points, 70 empty bands, k·p interpolation between the k-points): 22 min on 4 vCPUs (AMD EPYC)."]}}